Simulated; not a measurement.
{"material": "amorphous SiO₂/largely crystalline HfO₂ with an oxide layer of 75% Mo and 25% V", "family": "dipole layers between amorphous silica and largely crystalline hafnia", "design": {"dopant": "V", "codopant": "Mo", "share": 75}, "added_cations_1e14_per_cm2": {"Mo": 5.44, "V": 1.81}, "method": "Learned potentials made this structure. NEP89 quenched the two films, and PET-MAD relaxed them, and then, with every mass set to 25 u, melted the middle of the stack at 5000 K, held it at 3200 K for 4.5 ps, cooled it to 1400 K in 9 ps and then to 100 K, and relaxed it. r²SCAN at 500 eV (PAW, Γ point, dipole correction) then relaxed it for up to 12 steps, towards 0.12 eV/Å. Atoms tagged 0 stayed where the potentials put them, and those tagged 2 moved as one body. The undoped stacks' and crystalline oxides' values were calculated beforehand in the DFT code, with the same PAW files. A threshold shift is the vacuum step of a blank, which is the same stack with a layer of HfO₂, less this stack's.", "check_against_measurements": "This method missed its check: for six elements, differences between mean shifts were 0.32 V off, where 0.25 was allowed and predicting no change gives 0.44. That supports a large change's direction, and not its size. The other quantities are unchecked. No measured shift was compared for Mo. No measured shift was compared for V.", "limits": "There is no silicon channel, gate metal or fixed charge, and the layer was put at the interface by hand. The potentials have no explicit long-range electrostatics. PET-MAD's energies favour large dipoles more than r²SCAN's do, so it probably exaggerates differences between layers. The slab's free faces can set its gap. The melt's height is fixed by an assumed volume for each oxide, which the added thickness mostly repeats.", "note": "This is one small glass. Its step scatters from glass to glass by 0.6 to 1.2 V, depending on the layer, so only the mean of many is a prediction. A state's shares are as the DFT code divides it among the atoms, and another division would give other shares.", "zero_of_the_shifts": "The blank only adds HfO₂ to HfO₂, which should shift nothing, yet its vacuum step lies 0.26 ± 0.05 V from that of the stack with no layer, for an unknown cause. So the zero of these shifts is unsure by about that much, and those from the blank were mostly more negative than the measured ones. This layer's mean shift is negative from the blank and positive from the stack with no layer, so the calculation doesn't show which way it moves a threshold.", "threshold_shift_of_all_cells_V": {"mean": -0.216, "standard_error": 0.086, "cells": 121, "mean_from_the_stack_with_no_layer": 0.033}, "r2SCAN": {"vacuum_step_hafnia_less_silica_eV": -0.35, "slab_gap_eV": 1.172, "highest_filled_state_shares": {"O": 0.93, "Si": 0.0, "Hf": 0.07, "V": 0.0, "Mo": 0.0}, "lowest_empty_state_shares": {"O": 0.36, "Si": 0.02, "Hf": 0.01, "V": 0.07, "Mo": 0.55}, "threshold_shift_V": -0.384, "largest_force_left_eV_per_angstrom": 0.114, "dopants": {"Mo": {"effective_coordination_number": 4.05, "oxygen_bond_angstrom": 1.786, "share_of_its_oxygens_on_Si": 0.28, "share_of_its_oxygens_on_Hf": 0.4}, "V": {"effective_coordination_number": 4.06, "oxygen_bond_angstrom": 1.746, "share_of_its_oxygens_on_Si": 0.0, "share_of_its_oxygens_on_Hf": 0.89}}, "Si_O_Si_bridges": 44, "oxygens_on_one_Si": 8, "O_O_bonds": 0}, "structure_from_the_learned_potentials": {"cell_angstrom": [10.5, 10.5, 31.0], "elements": "O O Si O O O O O O O Si O O O Si Si O O Si Si O O Si Si O O Si O Si Si O Si Si Si Si Si O Si Si O Si O Si O O O O O Si O O O O O O Si O O O O O O O Si O O Si O O O O O O Hf Hf Hf O O O Hf O O O O O Hf O O O Hf Hf Hf O O O Hf O O O O O Hf O O O O O O O Hf O O O O Hf O Hf O O Hf Hf O O O Hf O O O O O Hf O Hf Hf Hf Hf O Hf O O O Hf O Hf V Mo Mo Mo Mo Mo O O O O O O O O O O O O O O Mo O O O O O O O V O O", "tags": "1010001011010010111101101000001110001111111110101111000010000010000101112211222121112211111212222121121221212212111112122111222222211112111222211111111111111111111111111111111", "positions_angstrom": [[8.514, 8.703, 10.369], [10.096, 2.97, 6.35], [1.148, 9.987, 11.462], [10.276, 7.886, 8.474], [8.275, 9.634, 7.83], [0.673, 5.413, 7.592], [8.287, 4.905, 10.671], [6.567, 9.819, 5.685], [1.164, 6.303, 10.032], [0.752, 1.001, 11.806], [7.968, 6.648, 6.699], [4.429, 6.193, 15.479], [10.433, 0.871, 7.895], [6.603, 4.826, 8.691], [8.795, 7.474, 14.538], [10.237, 1.318, 6.34], [4.353, 3.246, 13.297], [9.453, 2.246, 13.167], [8.19, 1.702, 12.263], [2.212, 5.514, 10.966], [8.426, 7.992, 5.844], [3.393, 1.917, 11.35], [5.814, 3.565, 12.676], [3.906, 7.888, 8.249], [3.606, 6.256, 11.196], [9.047, 0.356, 5.716], [1.273, 0.52, 8.726], [5.052, 3.951, 6.87], [8.095, 9.594, 6.217], [8.754, 8.41, 8.782], [5.828, 4.024, 11.125], [4.766, 7.327, 10.964], [3.095, 2.633, 9.938], [2.573, 0.771, 6.186], [4.541, 2.48, 7.321], [5.128, 10.182, 6.351], [3.301, 0.825, 13.736], [0.37, 2.45, 12.4], [8.866, 9.128, 11.91], [10.008, 6.394, 14.235], [6.717, 5.112, 10.28], [8.366, 8.185, 13.134], [3.162, 2.22, 12.933], [2.652, 4.147, 10.247], [1.551, 5.481, 12.473], [2.347, 10.496, 7.622], [6.841, 2.334, 12.899], [4.578, 6.407, 8.101], [9.222, 3.616, 10.312], [0.068, 3.557, 11.235], [6.176, 6.588, 10.669], [8.391, 2.273, 10.739], [7.896, 7.128, 8.268], [5.435, 1.147, 7.032], [3.135, 2.264, 6.524], [9.962, 4.317, 7.313], [8.23, 0.092, 12.191], [4.354, 2.448, 8.927], [2.32, 7.533, 8.011], [6.473, 6.124, 6.342], [8.878, 5.3, 6.589], [1.109, 0.936, 5.505], [4.291, 8.331, 9.77], [0.96, 6.769, 8.486], [9.624, 3.639, 8.759], [4.681, 8.892, 7.236], [5.628, 5.337, 7.493], [1.794, 1.921, 9.313], [3.78, 10.468, 5.426], [10.486, 9.05, 12.061], [1.694, 2.874, 13.227], [1.105, 9.893, 9.848], [5.758, 5.678, 23.563], [7.012, 2.176, 25.144], [10.178, 9.072, 20.992], [6.136, 2.494, 21.546], [8.481, 5.68, 23.749], [5.758, 2.177, 23.562], [5.72, 0.428, 25.519], [0.924, 5.773, 21.476], [5.719, 7.433, 25.519], [9.608, 5.392, 17.42], [3.346, 9.753, 19.866], [10.094, 5.647, 19.898], [0.466, 3.929, 25.511], [9.597, 7.429, 24.037], [1.263, 6.984, 16.563], [8.224, 9.305, 20.806], [9.432, 0.675, 18.143], [4.563, 0.624, 19.353], [10.119, 7.562, 17.492], [7.015, 9.175, 25.144], [0.045, 8.634, 19.053], [3.233, 2.179, 23.758], [5.761, 9.174, 23.561], [9.595, 3.929, 24.036], [0.466, 0.428, 25.511], [5.39, 2.718, 19.608], [8.482, 9.178, 23.75], [2.842, 5.702, 20.684], [5.762, 8.169, 19.641], [4.345, 7.431, 24.049], [5.3, 0.174, 12.126], [8.162, 7.427, 25.567], [2.907, 3.929, 25.571], [7.17, 4.077, 21.756], [5.719, 3.931, 25.519], [4.374, 3.552, 21.813], [8.16, 3.929, 25.563], [1.758, 9.178, 25.144], [9.743, 4.182, 21.972], [0.465, 7.428, 25.511], [1.495, 7.762, 21.176], [4.512, 7.797, 21.886], [3.307, 3.834, 20.13], [0.683, 2.709, 17.451], [10.363, 2.29, 21.308], [0.509, 5.673, 23.555], [6.316, 5.996, 17.209], [1.759, 5.676, 25.143], [7.014, 5.679, 25.144], [7.546, 2.808, 17.86], [5.454, 0.459, 21.265], [3.472, 7.245, 18.371], [9.596, 0.43, 24.038], [3.23, 9.181, 23.758], [2.906, 0.429, 25.573], [3.231, 5.68, 23.757], [0.505, 2.177, 23.556], [8.162, 0.427, 25.566], [4.347, 0.43, 24.05], [9.936, 0.422, 22.003], [3.313, 7.806, 20.326], [6.1, 4.193, 18.222], [6.412, 8.854, 21.529], [4.347, 3.931, 24.047], [9.7, 3.121, 19.437], [2.874, 5.905, 17.174], [8.218, 7.645, 18.523], [0.507, 9.174, 23.556], [8.479, 2.178, 23.75], [1.76, 2.178, 25.143], [2.905, 7.429, 25.572], [8.201, 5.654, 21.282], [6.66, 7.237, 18.518], [5.68, 9.962, 16.267], [4.195, 9.78, 12.981], [1.368, 6.184, 14.177], [6.019, 5.516, 15.282], [1.264, 1.296, 18.323], [4.871, 8.127, 12.365], [2.943, 1.943, 19.026], [7.441, 6.662, 14.973], [4.844, 9.413, 14.703], [1.623, 4.832, 18.43], [6.633, 0.302, 18.702], [2.274, 7.604, 14.094], [5.987, 3.92, 16.03], [6.189, 8.472, 17.056], [8.04, 1.749, 20.643], [9.73, 7.163, 21.898], [2.135, 4.998, 15.209], [6.994, 0.418, 15.815], [0.696, 0.835, 20.005], [8.039, 1.397, 18.854], [1.515, 3.502, 21.009], [2.601, 9.516, 11.979], [4.136, 4.528, 18.25], [9.263, 8.314, 15.827], [4.516, 0.37, 17.265], [1.588, 0.036, 17.255], [7.128, 7.113, 21.896], [10.432, 4.458, 18.55], [6.227, 4.893, 13.541], [6.908, 5.584, 19.508]]}, "structure_after_r2SCAN": {"cell_angstrom": [10.5, 10.5, 31.0], "elements": "O O Si O O O O O O O Si O O O Si Si O O Si Si O O Si Si O O Si O Si Si O Si Si Si Si Si O Si Si O Si O Si O O O O O Si O O O O O O Si O O O O O O O Si O O Si O O O O O O Hf Hf Hf O O O Hf O O O O O Hf O O O Hf Hf Hf O O O Hf O O O O O Hf O O O O O O O Hf O O O O Hf O Hf O O Hf Hf O O O Hf O O O O O Hf O Hf Hf Hf Hf O Hf O O O Hf O Hf V Mo Mo Mo Mo Mo O O O O O O O O O O O O O O Mo O O O O O O O V O O", "tags": "1010001011010010111101101000001110001111111110101111000010000010000101112211222121112211111212222121121221212212111112122111222222211112111222211111111111111111111111111111111", "positions_angstrom": [[8.537, 8.73, 10.361], [10.096, 2.97, 6.35], [1.192, 10.021, 11.462], [10.276, 7.886, 8.474], [8.275, 9.634, 7.83], [0.673, 5.413, 7.592], [8.304, 4.924, 10.665], [6.567, 9.819, 5.685], [1.163, 6.312, 10.033], [0.79, 1.035, 11.803], [7.968, 6.648, 6.699], [4.673, 6.375, 15.417], [10.433, 0.871, 7.895], [6.603, 4.826, 8.691], [8.983, 7.528, 14.466], [10.237, 1.318, 6.34], [4.392, 3.269, 13.296], [9.482, 2.267, 13.173], [8.219, 1.728, 12.269], [2.238, 5.531, 10.947], [8.426, 7.992, 5.844], [3.397, 1.971, 11.353], [5.842, 3.59, 12.656], [3.906, 7.888, 8.249], [3.642, 6.274, 11.111], [9.047, 0.356, 5.716], [1.273, 0.52, 8.726], [5.052, 3.951, 6.87], [8.095, 9.594, 6.217], [8.754, 8.41, 8.782], [5.836, 4.023, 11.096], [4.798, 7.351, 10.937], [3.093, 2.65, 9.93], [2.573, 0.771, 6.186], [4.541, 2.48, 7.321], [5.128, 10.182, 6.351], [3.352, 0.844, 13.716], [0.4, 2.475, 12.411], [8.91, 9.169, 11.892], [10.242, 6.536, 14.135], [6.733, 5.123, 10.276], [8.419, 8.223, 13.107], [3.187, 2.251, 12.942], [2.653, 4.169, 10.199], [1.66, 5.5, 12.471], [2.347, 10.496, 7.622], [6.866, 2.36, 12.895], [4.578, 6.407, 8.101], [9.246, 3.637, 10.32], [0.092, 3.582, 11.242], [6.208, 6.606, 10.655], [8.42, 2.297, 10.746], [7.896, 7.128, 8.268], [5.435, 1.147, 7.032], [3.135, 2.264, 6.524], [9.962, 4.317, 7.313], [8.256, 0.122, 12.178], [4.354, 2.448, 8.927], [2.32, 7.533, 8.011], [6.473, 6.124, 6.342], [8.878, 5.3, 6.589], [1.109, 0.936, 5.505], [4.323, 8.361, 9.747], [0.96, 6.769, 8.486], [9.624, 3.639, 8.759], [4.681, 8.892, 7.236], [5.628, 5.337, 7.493], [1.799, 1.922, 9.306], [3.78, 10.468, 5.426], [10.526, 9.091, 12.06], [1.718, 2.893, 13.253], [1.11, 9.903, 9.85], [6.071, 5.883, 23.389], [7.326, 2.381, 24.97], [10.466, 9.283, 20.807], [6.426, 2.674, 21.381], [8.794, 5.885, 23.575], [6.072, 2.381, 23.388], [6.034, 0.632, 25.345], [1.201, 5.988, 21.302], [6.032, 7.638, 25.344], [9.856, 5.508, 17.242], [3.63, 9.951, 19.678], [10.39, 5.858, 19.697], [0.779, 4.133, 25.336], [9.91, 7.633, 23.863], [1.483, 7.087, 16.344], [8.52, 9.503, 20.594], [9.723, 0.849, 17.949], [4.837, 0.82, 19.167], [10.373, 7.683, 17.371], [7.328, 9.38, 24.97], [0.342, 8.81, 18.865], [3.546, 2.384, 23.584], [6.074, 9.378, 23.387], [9.908, 4.133, 23.862], [0.78, 0.632, 25.337], [5.665, 2.884, 19.441], [8.796, 9.382, 23.576], [3.121, 5.906, 20.529], [6.037, 8.317, 19.478], [4.658, 7.636, 23.874], [5.323, 0.216, 12.042], [8.475, 7.631, 25.393], [3.22, 4.133, 25.396], [7.498, 4.229, 21.605], [6.032, 4.135, 25.345], [4.686, 3.759, 21.64], [8.473, 4.133, 25.389], [2.071, 9.382, 24.97], [10.062, 4.395, 21.787], [0.778, 7.633, 25.337], [1.777, 7.976, 20.994], [4.804, 8.013, 21.704], [3.588, 4.037, 19.985], [0.958, 2.925, 17.268], [10.673, 2.486, 21.145], [0.822, 5.877, 23.38], [6.615, 6.113, 17.081], [2.072, 5.881, 24.969], [7.327, 5.883, 24.97], [7.84, 2.963, 17.7], [5.755, 0.643, 21.07], [3.704, 7.463, 18.188], [9.909, 0.634, 23.864], [3.544, 9.386, 23.584], [3.22, 0.634, 25.399], [3.544, 5.885, 23.583], [0.819, 2.381, 23.382], [8.475, 0.632, 25.392], [4.66, 0.634, 23.876], [10.232, 0.624, 21.824], [3.59, 8.001, 20.158], [6.376, 4.333, 18.097], [6.711, 9.044, 21.364], [4.66, 4.136, 23.873], [9.988, 3.312, 19.275], [3.147, 6.074, 17.044], [8.507, 7.766, 18.405], [0.821, 9.378, 23.382], [8.792, 2.382, 23.576], [2.073, 2.383, 24.968], [3.218, 7.633, 25.398], [8.487, 5.838, 21.142], [6.943, 7.362, 18.386], [5.955, 10.082, 16.149], [4.264, 9.821, 12.954], [1.6, 6.29, 14.165], [6.21, 5.589, 15.196], [1.543, 1.504, 18.134], [4.902, 8.158, 12.328], [3.225, 2.142, 18.833], [7.71, 6.589, 14.865], [5.035, 9.515, 14.634], [1.908, 5.005, 18.302], [6.895, 0.425, 18.45], [2.55, 7.67, 13.954], [6.132, 4.003, 15.962], [6.468, 8.572, 16.91], [8.308, 1.908, 20.425], [10.025, 7.358, 21.714], [2.425, 5.083, 15.129], [7.26, 0.493, 15.597], [0.979, 1.026, 19.81], [8.305, 1.52, 18.655], [1.82, 3.66, 20.837], [2.656, 9.576, 11.946], [4.423, 4.751, 18.141], [9.418, 8.398, 15.743], [4.787, 0.555, 17.081], [1.874, 0.263, 17.049], [7.433, 7.319, 21.737], [10.711, 4.614, 18.374], [6.289, 4.941, 13.456], [7.172, 5.747, 19.385]]}, "run_times": ["melt and quench of 2 cells with the learned potential PET-MAD, 64 runs (175 atoms): 3,344 to 6,126 s each on 4 vCPUs (AMD EPYC, Intel Xeon).", "r²SCAN relaxation, 128 runs (175 atoms): 108 to 1,922 s each on 16 vCPUs (AMD EPYC, Intel Xeon).", "HSE06 single point, 3 runs (175 atoms): 608 to 1,364 s each on 16 vCPUs (AMD EPYC, Intel Xeon)."]}